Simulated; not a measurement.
{"formula": "Ba4AgAuO6", "space_group": "Cmcm", "property": "point defect", "of": {"defect": "K on Ba's site", "site": ["Ba", "8e", 0.3536, 0, 0]}, "method": {"name": "HSE06 supercell at one k-point, with the atoms held where r²SCAN left them after a search in PBEsol, and corrected for its size", "program": "VASP 6.6.1, with our DFT code for the band gap and the permittivities, and pydefect 0.10.1 for the correction", "known_error": "Only two deep acceptors' levels were checked, which were 0.06 and 0.13 eV deeper than measured; it binds localised holes less deeply than our study in r²SCAN, by up to 2 eV in the widest gaps."}, "notes": ["Charges from +1 to −1 were calculated, in a supercell of 72 atoms whose images lie 10.9 Å apart. There, at one mean-value k-point, away from Γ, VASP relaxed nine defect structures with PBEsol, and then, with r²SCAN, the best at each charge that the defect held. A relaxation stops, often at its first step in the second functional, once it is predicted to gain under 4 meV more in the first or 8 meV in the second, and that gain is counted. One that runs out of steps may have up to 50 meV left. The size correction (after Kumagai and Oba) uses a static permittivity of 12 to 20 by axis. Of two sites it is on the one that is lowest at a charge of −1, by 0.08 eV in PBEsol. Its other charges were started only there, and on another site its levels may differ.", "Only the nearest neighbours are listed, so longer bonds may be left out.", "The remaining notes are on the crystal's structure and ground state.", "r²SCAN puts Cu's and Ag's filled d levels too high, so such a compound's gap is typically 0.8 to 1.5 eV too narrow, and can close."], "caution": "Some of these results are doubtful; see the notes after them.", "values": {"host_band_gap_eV": 3.06, "stable_charges": [0, -1], "further_charges_may_be_stable": true, "transition_levels": [{"charges": "0/-1", "above_valence_band_eV": 0.05, "below_conduction_band_eV": 3.01}]}, "structure": {"cell": {"a": 13.258, "b": 5.807, "c": 11.431}, "sites": [["Ag", "4c", 0, 0.4052, 0.25], ["Ba", "8e", 0.3536, 0, 0], ["Ba", "8g", 0.1457, 0.9338, 0.25], ["Au", "4a", 0, 0, 0], ["O", "8e", 0.1538, 0, 0], ["O", "8f", 0, 0.27, 0.6089], ["O", "8g", 0.1598, 0.4022, 0.25]], "relaxed_in": "r²SCAN", "starting_structure": "a measured one from the Crystallography Open Database"}, "ground_state": {"method": "r²SCAN", "program": "our DFT code", "energy_above_hull_meV_per_atom": 0, "magnetic_order": "none"}, "notes_on_the_results": {"notes": ["VASP then ran HSE06 on two of the defect's structures and on the perfect cell, with the atoms held. Those are the states that were stable in r²SCAN or might become so, and the hybrid hasn't tested any other charge. The valence-band top is the perfect cell's highest level, moved by r²SCAN's step from its k-point to the true top, and the gap of 3.1 eV is HSE06's by our DFT code. These values leave out spin–orbit coupling, which hardly changes the ground state's gap.", "As the Fermi level rises through the gap, the defect's charge goes from 0 to −1. (0/−1) lies 0.05 eV above the valence-band top and 3.01 eV below the conduction-band bottom. No positive state was found to be stable in the gap (but no starting structure put a second hole into the first one's distortion).", "Counting from the valence-band top, the study from r²SCAN's energies, in the same gap, has (0/−1) at 0.22 eV. That study's energy at a charge of 0 isn't plain r²SCAN's, whose self-interaction tends to spread a carrier. The trapped hole's energy is taken from its orbital, as calculated in the same structure without that carrier.", "At a charge of −1, it has 7 O at 2.70 to 3.06 Å, where Ba had 7 O at 2.65 to 2.92 Å. At a charge of 0, with one unpaired electron and 55% of the atoms' spin on one Ag and one O, it has 7 O at 2.59 to 3.15 Å, where Ba had 7 O at 2.65 to 2.92 Å.", "At a charge of 0, HSE06 leaves a force of 0.7 eV/Å, net of any in the perfect cell, on an atom, so that state might gain up to some tenths of an eV by relaxing.", "HSE06 often makes so wide a gap too narrow, by a few tenths of an eV or, in the widest, by over 2 eV, so levels may lie further from one edge or both than is given, and one just inside the true gap may be missed."]}, "run_times": {"this_property": ["Our DFT code, r²SCAN single point (24 atoms, 24 k-points): 23 s on 4 vCPUs (AMD EPYC).", "Our DFT code, HSE06 single point with band energies (24 atoms, 24 k-points, bands at 5 k-points): 4.9 min on 16 vCPUs (AMD EPYC).", "Our DFT code, r²SCAN single point with band energies (24 atoms, 75 k-points, bands at 4 k-points): 11 s on 16 vCPUs (AMD EPYC).", "Our DFT code, r²SCAN DFPT Γ-point phonons, permittivity and Born charges with their ground state (24 atoms, 40 k-points, further k-points of its own for the field's response): 8.4 min on 16 vCPUs (Intel Xeon).", "pydefect, finite-size charge corrections, 21 runs: 2 to 6 s each on 4 vCPUs (AMD EPYC), summing to 62 s.", "Its runs, timed or not, include those on the perfect crystal, and the semilocal search for the defect's structures."]}}